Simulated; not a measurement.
{"material": "amorphous SiO₂/largely crystalline HfO₂ with an oxide layer of 50% Nb and 50% Tb", "family": "dipole layers between amorphous silica and largely crystalline hafnia", "design": {"dopant": "Nb", "codopant": "Tb", "share": 50}, "added_cations_1e14_per_cm2": {"Nb": 3.63, "Tb": 3.63}, "method": "Learned potentials made this structure. NEP89 quenched the two films, and PET-MAD relaxed them, and then, with every mass set to 25 u, melted the middle of the stack at 5000 K, held it at 3200 K for 4.5 ps, cooled it to 1400 K in 9 ps and then to 100 K, and relaxed it. r²SCAN in our DFT code at 500 eV (PAW, Γ point, dipole correction) then relaxed it for up to 12 steps, towards 0.12 eV/Å. Atoms tagged 0 stayed where the potentials put them, and those tagged 2 moved as one body. The undoped stacks' and crystalline oxides' values were calculated beforehand in our DFT code, with the same PAW files. A threshold shift is the vacuum step of a blank, which is the same stack with a layer of HfO₂, less this stack's. The learned potential is poor for open 4f shells, so it melted Y in place of Tb, and only the DFT relaxation tells the two apart. There Tb is trivalent, with its 4f electrons held in the core, so their levels are left out of the gap.", "check_against_measurements": "This method missed its check: for six elements, differences between mean shifts were 0.32 V off, where 0.25 was allowed and predicting no change gives 0.44. That supports a large change's direction, and not its size. The other quantities are unchecked. No measured shift was compared for Nb. No measured shift was compared for Tb.", "limits": "There is no silicon channel, gate metal or fixed charge, and the layer was put at the interface by hand. The potentials have no explicit long-range electrostatics. PET-MAD's energies favour large dipoles more than r²SCAN's do, so it probably exaggerates differences between layers. The slab's free faces can set its gap. The melt's height is fixed by an assumed volume for each oxide, which the added thickness mostly repeats.", "note": "This is one small glass. Its step scatters from glass to glass by 0.6 to 1.2 V, depending on the layer, so only the mean of many is a prediction. A state's shares are as our DFT code divides it among the atoms, and another division would give other shares.", "caution": "Some of these results are doubtful; see the notes after them.", "zero_of_the_shifts": "The blank only adds HfO₂ to HfO₂, which should shift nothing, yet its vacuum step lies 0.26 ± 0.05 V from that of the stack with no layer, for an unknown cause. So the zero of these shifts is unsure by about that much, and those from the blank were mostly more negative than the measured ones. This layer's mean shift is negative from the blank and positive from the stack with no layer, so the calculation doesn't show which way it moves a threshold.", "threshold_shift_of_all_cells_V": {"mean": -0.138, "standard_error": 0.072, "cells": 128, "mean_from_the_stack_with_no_layer": 0.127}, "r2SCAN": {"vacuum_step_hafnia_less_silica_eV": -2.231, "slab_gap_eV": 3.23, "highest_filled_state_shares": {"O": 0.95, "Si": 0.05, "Hf": 0.0, "Nb": 0.0, "Tb": 0.0}, "lowest_empty_state_shares": {"O": 0.33, "Si": 0.0, "Hf": 0.08, "Nb": 0.59, "Tb": 0.01}, "threshold_shift_V": 1.281, "largest_force_left_eV_per_angstrom": 0.263, "dopants": {"Nb": {"effective_coordination_number": 4.84, "oxygen_bond_angstrom": 1.948, "share_of_its_oxygens_on_Si": 0.29, "share_of_its_oxygens_on_Hf": 0.48}, "Tb": {"effective_coordination_number": 5.2, "oxygen_bond_angstrom": 2.255, "share_of_its_oxygens_on_Si": 0.2, "share_of_its_oxygens_on_Hf": 0.55}}, "Si_O_Si_bridges": 43, "oxygens_on_one_Si": 10, "O_O_bonds": 0}, "structure_from_the_learned_potentials": {"cell_angstrom": [10.5, 10.5, 30.0], "elements": "O O O O Si O O Si O O O Si O O Si O O Si O O O O O O O O O O Si O Si O Si O O Si O Si O O O O Si O Si O O Si O O Si Si Si O O Si O O O O O Si Si O Si Si O Si Si Si O O O O O O O O O O Hf Hf Hf Hf Hf O Hf O O Hf Hf O O O O O O O O Hf O O O Hf Hf O Hf O O Hf Hf O Hf O O Hf O O O O O O Hf O O Hf Hf Hf O O Hf Hf Hf O Hf O O O O O O O O O Nb Nb Tb O O O O O O O Tb Tb O O Nb O O Nb O O Tb O O O", "tags": "010000101011000010001100101101100111011101101010101010001111111000110110212121212221211122121222221122121221111222212111122112112111222211111221111111111111111111111111", "positions_angstrom": [[1.927, 1.31, 7.869], [8.244, 7.97, 12.379], [3.949, 4.829, 6.098], [0.362, 1.265, 5.748], [1.901, 1.433, 6.236], [4.692, 8.739, 5.614], [6.718, 5.988, 13.03], [2.369, 4.428, 6.228], [1.444, 1.082, 12.745], [0.579, 6.617, 7.671], [0.501, 6.302, 12.142], [5.642, 5.402, 11.979], [9.398, 4.539, 7.449], [5.057, 4.369, 8.298], [8.849, 8.543, 6.293], [2.846, 0.21, 5.721], [10.417, 9.488, 12.657], [0.757, 1.27, 8.985], [10.086, 7.746, 5.572], [2.122, 8.178, 6.092], [8.147, 0.039, 12.99], [8.659, 6.619, 14.77], [7.41, 8.107, 5.66], [7.438, 3.297, 8.674], [5.596, 2.643, 10.359], [5.612, 6.641, 6.907], [4.754, 7.849, 9.643], [2.317, 7.139, 10.436], [5.364, 5.053, 6.867], [7.15, 2.493, 12.602], [5.66, 2.534, 11.986], [6.166, 9.104, 7.732], [8.04, 3.655, 7.197], [2.337, 3.378, 11.956], [0.377, 5.207, 9.791], [9.751, 8.976, 9.271], [9.86, 1.13, 8.181], [2.184, 8.862, 15.877], [4.948, 1.082, 12.299], [0.738, 2.12, 10.321], [2.357, 2.89, 5.674], [8.749, 9.643, 10.437], [7.621, 7.181, 13.636], [6.804, 4.389, 6.386], [1.929, 1.941, 11.468], [1.598, 4.3, 7.683], [3.774, 9.123, 11.678], [5.981, 8.136, 6.424], [5.192, 10.408, 9.884], [1.528, 5.65, 5.473], [4.227, 0.12, 11.178], [9.491, 1.085, 6.593], [6.116, 3.873, 9.452], [8.904, 10.156, 6.142], [3.611, 9.394, 7.92], [0.962, 7.053, 6.154], [5.073, 3.965, 12.528], [0.561, 10.008, 9.256], [10.242, 7.671, 10.04], [1.023, 7.791, 16.28], [6.345, 5.099, 10.519], [8.897, 9.409, 12.053], [3.776, 7.639, 10.922], [8.875, 8.168, 7.867], [4.966, 9.235, 8.81], [0.256, 5.11, 8.187], [4.436, 6.483, 11.851], [0.774, 6.608, 10.621], [3.306, 9.262, 6.32], [0.734, 10.465, 13.662], [2.962, 0.984, 10.662], [8.444, 2.309, 6.373], [2.478, 6.534, 24.465], [2.448, 0.436, 20.599], [2.474, 1.285, 24.468], [7.509, 5.363, 18.967], [5.976, 8.974, 24.524], [0.081, 3.978, 17.025], [4.223, 1.324, 22.514], [3.558, 8.027, 15.72], [9.476, 5.163, 22.994], [4.226, 2.578, 24.098], [0.727, 7.826, 24.095], [2.553, 4.474, 18.833], [7.725, 7.827, 24.095], [0.73, 8.647, 18.976], [2.533, 9.458, 19.081], [9.416, 2.696, 20.667], [7.725, 1.327, 22.513], [0.726, 2.576, 24.096], [0.475, 1.521, 20.358], [2.477, 8.975, 24.527], [0.001, 0.736, 18.502], [0.728, 4.048, 22.707], [0.722, 1.326, 22.512], [2.476, 3.726, 24.525], [9.475, 6.531, 24.466], [7.723, 6.576, 22.511], [4.578, 5.589, 18.762], [4.323, 1.851, 17.187], [5.974, 6.533, 24.466], [9.476, 3.722, 24.519], [2.517, 7.996, 20.628], [2.478, 10.413, 22.999], [9.303, 9.41, 18.829], [5.976, 1.284, 24.468], [5.976, 5.163, 22.995], [5.023, 0.871, 15.737], [9.491, 5.552, 20.856], [7.716, 6.764, 20.414], [6.043, 9.305, 19.032], [7.726, 9.3, 22.708], [5.976, 10.413, 22.998], [9.477, 8.971, 24.519], [5.977, 3.725, 24.522], [7.773, 1.535, 20.357], [4.224, 6.574, 22.509], [5.919, 5.38, 20.9], [5.95, 7.953, 20.568], [7.59, 0.143, 18.846], [7.703, 2.904, 18.818], [4.226, 4.048, 22.708], [4.226, 7.825, 24.096], [4.428, 0.37, 18.731], [4.109, 8.166, 18.734], [7.726, 2.578, 24.096], [4.579, 7.006, 17.046], [4.395, 1.478, 20.481], [4.226, 9.298, 22.709], [2.653, 5.348, 20.732], [0.648, 7.034, 20.417], [4.254, 6.768, 20.442], [9.478, 10.413, 22.996], [0.73, 9.299, 22.709], [2.476, 5.162, 22.995], [7.726, 4.049, 22.707], [5.948, 0.155, 20.849], [6.349, 6.271, 16.575], [3.946, 3.027, 19.335], [9.418, 0.119, 20.786], [5.927, 8.778, 17.077], [9.476, 1.281, 24.468], [0.725, 6.574, 22.511], [7.68, 8.013, 18.74], [0.764, 5.894, 16.589], [7.932, 7.353, 16.453], [0.883, 4.5, 13.031], [6.875, 8.229, 14.646], [9.382, 8.031, 20.474], [10.32, 0.831, 14.712], [2.307, 9.966, 17.106], [7.851, 1.722, 15.374], [9.361, 6.393, 17.22], [6.052, 2.709, 20.616], [6.779, 10.211, 15.532], [0.582, 1.87, 16.666], [8.67, 9.155, 16.736], [1.833, 9.658, 14.517], [6.123, 4.042, 19.111], [5.566, 3.398, 17.432], [2.686, 5.733, 17.163], [8.552, 1.844, 13.726], [9.729, 3.211, 13.496], [0.833, 5.776, 18.87], [9.531, 4.267, 18.99], [2.562, 2.613, 16.917], [1.164, 5.329, 14.959], [1.177, 3.108, 19.414]]}, "structure_after_r2SCAN": {"cell_angstrom": [10.5, 10.5, 30.0], "elements": "O O O O Si O O Si O O O Si O O Si O O Si O O O O O O O O O O Si O Si O Si O O Si O Si O O O O Si O Si O O Si O O Si Si Si O O Si O O O O O Si Si O Si Si O Si Si Si O O O O O O O O O O Hf Hf Hf Hf Hf O Hf O O Hf Hf O O O O O O O O Hf O O O Hf Hf O Hf O O Hf Hf O Hf O O Hf O O O O O O Hf O O Hf Hf Hf O O Hf Hf Hf O Hf O O O O O O O O O Nb Nb Tb O O O O O O O Tb Tb O O Nb O O Nb O O Tb O O O", "tags": "010000101011000010001100101101100111011101101010101010001111111000110110212121212221211122121222221122121221111222212111122112112111222211111221111111111111111111111111", "positions_angstrom": [[1.927, 1.31, 7.869], [7.981, 7.863, 12.31], [3.949, 4.829, 6.098], [0.362, 1.265, 5.748], [1.901, 1.433, 6.236], [4.692, 8.739, 5.614], [6.38, 5.956, 12.992], [2.369, 4.428, 6.228], [1.483, 0.66, 12.626], [0.579, 6.617, 7.671], [0.671, 6.357, 12.108], [5.388, 5.361, 11.886], [9.398, 4.539, 7.449], [5.057, 4.369, 8.298], [8.849, 8.543, 6.293], [2.846, 0.21, 5.721], [10.172, 9.316, 12.344], [0.757, 1.27, 8.985], [10.086, 7.746, 5.572], [2.122, 8.178, 6.092], [7.881, -0.054, 12.678], [8.243, 6.4, 14.706], [7.41, 8.107, 5.66], [7.438, 3.297, 8.674], [5.653, 2.586, 10.389], [5.612, 6.641, 6.907], [4.776, 7.842, 9.624], [2.251, 7.224, 10.163], [5.364, 5.053, 6.867], [6.753, 2.407, 12.952], [5.438, 2.5, 12.012], [6.166, 9.104, 7.732], [8.04, 3.655, 7.197], [2.152, 3.145, 12.157], [0.356, 5.198, 9.813], [9.694, 8.941, 9.214], [9.86, 1.13, 8.181], [1.569, 8.298, 15.666], [4.689, 1.067, 12.264], [0.651, 2.076, 10.358], [2.357, 2.89, 5.674], [8.526, 9.525, 10.24], [7.31, 7.124, 13.573], [6.804, 4.389, 6.386], [1.833, 1.752, 11.5], [1.598, 4.3, 7.683], [3.629, 9.101, 11.575], [5.981, 8.136, 6.424], [5.159, 10.408, 9.886], [1.528, 5.65, 5.473], [4.097, 0.093, 11.099], [9.491, 1.085, 6.593], [6.1, 3.833, 9.451], [8.904, 10.156, 6.142], [3.611, 9.394, 7.92], [0.962, 7.053, 6.154], [4.788, 3.939, 12.406], [0.498, 9.98, 9.262], [10.141, 7.637, 10.032], [0.365, 7.251, 15.973], [6.245, 5.071, 10.514], [8.641, 9.265, 11.836], [3.673, 7.642, 10.796], [8.875, 8.168, 7.867], [4.966, 9.235, 8.81], [0.256, 5.11, 8.187], [4.183, 6.421, 11.718], [0.778, 6.67, 10.57], [3.306, 9.262, 6.32], [0.547, 10.128, 13.421], [2.871, 0.98, 10.51], [8.444, 2.309, 6.373], [1.702, 5.943, 24.309], [1.689, -0.126, 20.449], [1.697, 0.694, 24.312], [6.705, 4.839, 18.812], [5.199, 8.383, 24.367], [-0.549, 3.454, 16.87], [3.446, 0.733, 22.357], [2.936, 7.44, 15.581], [8.7, 4.572, 22.837], [3.45, 1.986, 23.941], [-0.049, 7.235, 23.939], [1.747, 3.851, 18.496], [6.948, 7.236, 23.939], [0.01, 8.006, 18.802], [1.769, 8.901, 18.903], [8.627, 2.128, 20.464], [6.949, 0.736, 22.356], [-0.05, 1.985, 23.94], [-0.274, 0.994, 20.221], [1.7, 8.383, 24.371], [-0.625, 0.117, 18.416], [-0.049, 3.457, 22.551], [-0.054, 0.734, 22.355], [1.7, 3.134, 24.369], [8.698, 5.94, 24.309], [6.947, 5.985, 22.354], [3.788, 5.059, 18.563], [3.602, 1.343, 17.088], [5.198, 5.942, 24.309], [8.7, 3.131, 24.362], [1.788, 7.469, 20.478], [1.702, 9.822, 22.842], [8.635, 8.846, 18.817], [5.199, 0.693, 24.312], [5.199, 4.572, 22.838], [4.548, 0.435, 15.746], [8.73, 4.95, 20.685], [6.993, 6.203, 20.276], [5.297, 8.733, 18.93], [6.949, 8.708, 22.551], [5.2, 9.822, 22.841], [8.7, 8.38, 24.362], [5.2, 3.134, 24.366], [6.992, 0.982, 20.18], [3.447, 5.983, 22.352], [5.109, 4.774, 20.74], [5.188, 7.346, 20.425], [6.82, -0.375, 18.616], [6.893, 2.358, 18.65], [3.449, 3.456, 22.552], [3.449, 7.234, 23.939], [3.691, -0.154, 18.588], [3.38, 7.633, 18.559], [6.95, 1.986, 23.94], [3.952, 6.456, 16.88], [3.619, 0.926, 20.334], [3.45, 8.706, 22.552], [1.843, 4.819, 20.575], [-0.028, 6.403, 20.252], [3.452, 6.183, 20.272], [8.701, 9.821, 22.839], [-0.047, 8.708, 22.553], [1.7, 4.571, 22.839], [6.949, 3.458, 22.55], [5.186, -0.42, 20.696], [5.737, 5.823, 16.296], [3.194, 2.516, 19.238], [8.633, -0.44, 20.641], [5.326, 8.234, 16.971], [8.7, 0.689, 24.312], [-0.052, 5.982, 22.355], [6.982, 7.495, 18.671], [0.031, 5.364, 16.285], [7.304, 6.92, 16.372], [0.415, 4.31, 12.526], [6.571, 8.14, 14.618], [8.696, 7.428, 20.399], [10.105, 0.482, 14.433], [1.627, 9.378, 16.921], [7.929, 1.264, 15.502], [8.645, 5.815, 17.112], [5.288, 2.132, 20.489], [6.45, 9.977, 15.843], [-0.203, 1.306, 16.51], [8.173, 8.66, 16.79], [1.433, 9.116, 14.294], [5.329, 3.502, 19.004], [4.759, 2.938, 17.298], [1.92, 5.126, 16.85], [8.278, 1.534, 13.668], [9.459, 2.734, 13.035], [0.134, 5.22, 18.672], [8.753, 3.742, 18.768], [1.823, 2.131, 16.89], [0.254, 4.763, 14.634], [0.402, 2.57, 19.291]]}, "notes_on_the_results": {"known_limit": "Where our DFT code holds a lanthanide's 4f shell in the core, it uses pslibrary's PAW files with an added f projector. That projector was set by agreement with VASP, so a repeat in VASP isn't wholly independent. "}, "run_times": ["melt and quench of 2 cells with the learned potential PET-MAD, 64 runs (168 atoms): 2,110 to 5,756 s each on 4 vCPUs (AMD EPYC, Intel Xeon).", "r²SCAN relaxation in our DFT code, 128 runs (168 atoms): 141 to 1,227 s each on 16 vCPUs (AMD EPYC, Intel Xeon).", "HSE06 single point in our DFT code, 4 runs (168 atoms): 643 to 1,823 s each on 16 vCPUs (AMD EPYC, Intel Xeon)."]}